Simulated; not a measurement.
{"formula": "Sc3Hf4NbN8", "space_group": "R-3m", "property": "optical response and colour of a metal", "method": {"name": "r²SCAN", "program": "dft", "known_error": "In our tests on 21 metals, its reflectance near 633 nm missed the measured one by 4 percentage points in the median, but by 19 to 28 in copper, TiN and AuAl₂, and in an earlier test by 38 in VN."}, "notes": ["The spectrum is that of independent particles, without local fields or spin–orbit coupling. The free electrons' damping isn't calculated, but taken as 0.1 eV. The transitions between bands are smeared by 0.1 eV, and their lifetimes, which would smooth peaks and dips, are left out.", "A reflectance is a flat surface's at normal incidence, and the colour is that of its mirror reflection in daylight. They and ε are means over polarisations. The film is free-standing and has that mean ε, and the sunlight is AM1.5G. The sphere is far smaller than the wavelength, and a value for a range is a mean over photon energy.", "The lowest plasmon is taken as the first energy at which ε₁ rises through zero with an ε₂ under 2, or under 5 if that zero is sharp. The strongest peak of energy loss can lie far higher."], "structure": {"cell": {"a": 6.37, "c": 15.537}, "sites": [["Sc", "9d", 0.5, 0, 0.5], ["Hf", "3a", 0, 0, 0], ["Hf", "9e", 0.5, 0, 0], ["Nb", "3b", 0, 0, 0.5], ["N", "6c", 0, 0, 0.2517], ["N", "18h", 0.165, 0.835, 0.0816]], "relaxed_in": "r²SCAN", "starting_structure": "a calculated one from the Alexandria database"}, "values": {"unscreened_plasma_energy_of_free_electrons_eV": 5.4, "least_unscreened_plasma_energy_over_polarisations_eV": 5.3, "polarisation_of_plasmon_and_onset": "none, as they are those of the mean ε", "lowest_plasmon_eV": 2.81, "interband_onset_eV": null, "width_of_clear_window_above_plasmon_eV": 0.0, "reflectance_percent": {"450 nm": 25, "550 nm": 75, "633 nm": 85, "650 nm": 86}, "permittivity_at_633_nm": {"ε1": -10, "ε2": 3.0}, "interband_ε2": {"0.5 eV": 51, "0.75 eV": 70, "1 eV": 45, "1.25 eV": 17, "1.5 eV": 8.2, "2 eV": 2.5, "3 eV": 2.2, "5 eV": 4.0}, "plasmonic_quality_−ε1/ε2_at_633_nm": 3.4, "colour_CIELAB": {"L*": 89, "a*": -6, "b*": 43, "C*": 43}, "sunlight_absorbed_by_an_opaque_piece_percent": 27, "daylight_through_a_10_nm_film_percent": 69, "width_of_hyperbolic_range_eV": 0.0, "absorption_of_a_small_sphere_in_water_um2_per_um3": {"400 to 700 nm": 50, "700 to 1350 nm": 2.4}, "mean_interband_ε2_from_800_to_2500_nm": 40}, "ground_state": {"method": "r²SCAN", "program": "dft", "energy_above_hull_meV_per_atom": 34, "magnetic_order": "none"}, "notes_on_the_results": {"notes": ["The free electrons' plasma energy is 5.40 eV (5.3 across c and 5.6 along c). With the transitions between bands, the lowest plasmon lies at 2.81 eV, where the mean ε₁ rises through zero and ε₂, with the free electrons' part, is 2.0. By axis, the lowest plasmons are: none under 8 eV (a zero at 2.81 eV is too damped) across c and 2.80 eV along c.", "Up to 8 eV, the mean ε₂ of the transitions between bands has a local peak of 70 at 0.8 eV. It is already over 1 at 0.3 eV, the lowest energy that is looked at, so no onset is given. It is over 1 at the plasmon, so no clear window, in which it would stay under 1, opens there.", "At 633 nm, depending on the polarisation, it reflects 84% across c and 89% along c, a contrast of 5 points.", "Between 0.5 and 5 eV, a small sphere of it in water absorbs with its most prominent peak at 2.46 eV, where its cross-section for each volume is 127 μm² per μm³ and ε is −3.2 + 1.6i. The sphere's plasmon needs ε₁ near −3.5 and a small ε₂."]}, "run_times": {"this_property": ["r²SCAN single point with independent-particle optics (16 atoms, 7×7×7 k-mesh, 196 bands, k·p interpolation between the k-points): 2.9 min on 4 vCPUs (AMD EPYC)."]}}